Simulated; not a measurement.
{"formula": "LiI", "space_group": "Fm-3m", "property": "the optical frequencies, with the atoms that move in each", "method": {"name": "lattice dynamics at Γ, starting from the crystal as relaxed in PBE+D3", "program": "our DFT code", "run_in": "PBE+D3", "as_run": ["Our DFT code calculated the vibrations at Γ by perturbation theory in PBE+D3, for the relaxed crystal."], "in_general": "The harmonic frequencies at the zone centre of the primitive cell are calculated in the ground state's own method and magnetic order, for a metal or an insulator. They leave out the longitudinal shift, anharmonicity and the rest of the zone, so they can't show that a crystal is stable. Against 15 or more crystals' measurements, r²SCAN's and HSE06's highest frequency was typically 2 or 3% off, more if soft. Our DFT code gives the force constants, or VASP the forces on displaced atoms, from which our own scripts take them. The scripts impose the crystal's symmetry and the acoustic sum rule, and find the modes."}, "notes": ["Our DFT code calculated the vibrations at Γ by perturbation theory in PBE+D3, for the relaxed crystal."], "structure": {"cell": {"a": 5.862}, "sites": [["Li", "4a", 0, 0, 0], ["I", "4b", 0.5, 0.5, 0.5]], "relaxed_in": "PBE+D3", "starting_structure": "a measured one from the Crystallography Open Database"}, "values": {"lowest_optical_vibration_at_Γ_in_cm⁻¹": 166, "highest_vibration_at_Γ_without_the_longitudinal_shift_in_cm⁻¹": 166}, "notes_on_the_results": {"notes": ["Optical vibrations at Γ in cm⁻¹: 166 (×3). Its kinetic energy is 95% Li. In a polar crystal these are the transverse frequencies.", "Each element's frequency in cm⁻¹, if one of its atoms moved in every primitive cell, all in step, with the other atoms held, as a root mean square over sites and directions: Li 162 and I 38. The root mean square of all the frequencies at Γ, with the three acoustic ones as zero, is 117 cm⁻¹."]}, "run_times": {"this_calculation": ["Our DFT code, PBE+D3 DFPT Γ-point phonons with their ground state (2 atoms, 6×6×6 k-mesh): 3 s on 4 vCPUs (Intel Xeon)."]}}